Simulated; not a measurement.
{"formula": "LiBBr4", "space_group": "P-42c", "property": "relaxed structure and formation energy", "method": {"name": "r²SCAN+rVV10", "program": "dft"}, "notes": ["A learned potential took the relaxation's first steps, and DFT finished it. No distortion of lower symmetry was looked for, except any that an order of spins or orbitals brings, so the crystal may be unstable against one.", "The hull is built from a list of measured and predicted phases of these elements, in the same method. Most of those were relaxed by a learned potential and then loosely by DFT, which in a few left the potential's cell as it was.", "Our list of phases has no other structure of this formula, so none was compared.", "The gap of a halide in r²SCAN+rVV10 is typically 25 to 35% too narrow, by our tests."], "values": {"formation_energy_eV_per_atom": -0.917, "energy_above_hull_meV_per_atom": 32, "cohesive_energy_eV_per_atom": 3.23, "band_gap_eV": 4.97, "gap_is_direct": false, "least_direct_gap_eV": 5.24, "density_g_per_cm3": 3.43, "volume_Å3_per_atom": 27.19, "magnetic_order": "none", "dimensions_of_bonding": 3, "is_polar": false, "nearest_neighbours_Å": {"B–Br": 2.03, "Li–Br": 2.5}, "neighbours": {"Li": "4 Br at 2.50 Å [LiBr₄ tetrahedron, angles 104 to 120°]", "B": "4 Br at 2.03 Å", "Br": "1 B at 2.03 Å and 1 Li at 2.50 Å"}, "lowest_mixture_of_other_formulas": [{"formula": "BBr3", "space_group": "P6_3/m", "share_of_atoms": 0.667, "formation_energy_eV_per_atom": -0.555, "structure_is_from": "the Materials Project"}, {"formula": "LiBr", "space_group": "Fm-3m", "share_of_atoms": 0.333, "formation_energy_eV_per_atom": -1.736, "structure_is_from": "the Materials Project"}], "energy_above_that_mixture_meV_per_atom": 32}, "structure": {"cell": {"a": 5.854, "c": 9.522}, "sites": [["Li", "2e", 0, 0, 0], ["B", "2b", 0.5, 0, 0.25], ["Br", "8n", 0.2107, 0.3056, 0.6306]], "relaxed_in": "r²SCAN+rVV10", "before_relaxation": {"source": "a calculated one, made by putting other elements into a structure from the Materials Project or the Crystallography Open Database and relaxing it with the learned potential PET-OMat", "space_group": "P-42c", "cell": {"a": 6.131, "c": 9.653}, "sites": [["Li", "2e", 0, 0, 0], ["B", "2b", 0.5, 0, 0.25], ["Br", "8n", 0.1987, 0.3109, 0.6309]]}}, "notes_on_the_results": {"notes": ["Through its 4 Br, Li shares corners with 4 B. Through its 4 Br, B shares corners with 4 Li.", "The formation energy is relative to bcc Li, α-rhombohedral B and solid Br₂.", "No moments survive from a start with parallel spins.", "The band gap is indirect, from M to Γ. The least direct gap lies at Γ."], "on_the_method": {"known_error": "On compounds with a large volume per atom in our tests, it missed measured formation enthalpies by 0.06 eV per atom and volumes by 1.7% on average. Its competing phases and elements may have used any of our builds. Put on one zero, their energies agreed within 0.13 meV per atom in nine of ten, but about one magnetic run in fifty ended in another state."}}, "run_times": {"relaxation_and_ground_state": ["The learned potential PET-MAD, first guess at the structure, which DFT may not use (12 atoms): 19 s on 4 vCPUs (AMD EPYC).", "r²SCAN+rVV10 single point, 2 runs (12 atoms): 13 s (36 k-points, spin-polarised) and 14 s (128 k-points) on 4 vCPUs (Intel Xeon).", "r²SCAN+rVV10 relaxation (12 atoms, 36 k-points, 6 steps): 22 s on 4 vCPUs (Intel Xeon).", "r²SCAN+rVV10 single point with band energies (12 atoms, 36 k-points, bands at 42 k-points): 10 s on 16 vCPUs (Intel Xeon).", "r²SCAN+rVV10 single point with band energies (12 atoms, 36 k-points, bands at 13 k-points): 15 s on 4 vCPUs (Intel Xeon).", "Together these used 8.2 vCPU-minutes."]}}